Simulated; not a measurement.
{"material": "amorphous Ni₆₆Hf₂₈Si₆", "nominal_atomic_percent": {"Hf": 28.0, "Ni": 66.0, "Si": 6.0}, "how_its_cells_were_made": "The learned potential PET-MAD-S 1.6 cooled 6 melts of about 100 atoms (starting temperature 2200 to 2600 K) at 24 to 29 K/ps, with its pressure corrected to DFT's, to 45% of their starting temperature, and then to 300 K in a few ps. VASP, in r²SCAN at one k-point, without spin, then relaxed each glass's atoms and volume at 0 K. So fast a quench leaves more disorder than a real glass has, and the composition may really crystallise or unmix.", "cell": "Number 2 of 6. One cell's values scatter about the glass's.", "atoms_in_the_cell": {"Hf": 28, "Ni": 66, "Si": 6}, "structure": {"method": "A learned potential's quench, relaxed in r²SCAN by VASP.", "cubic_cell_side_angstrom": 11.033, "positions_angstrom": {"Hf": [[6.31, 6.1, 5.24], [6.37, 1.54, 9.76], [10.95, 1.06, 4.87], [1.54, 0.79, 8.98], [7.18, 7.54, 9.65], [10.36, 6.89, 10.7], [3.75, 4.36, 0.9], [10.22, 8.32, 6.59], [0.17, 5.26, 6.5], [0.07, 4.02, 9.31], [4.78, 10.59, 0.94], [2.5, 7.17, 0.1], [0.05, 4.28, 3.38], [2.32, 7.96, 3.73], [5.11, 3.32, 6.93], [10.79, 2.17, 0.74], [8.63, 10.22, 8.58], [4.33, 10.05, 8.46], [0.14, 10.01, 0.28], [8.67, 1.89, 7.15], [5.2, 3.12, 3.8], [6.1, 9.76, 5.68], [7.68, 2.37, 1.55], [4.82, 5.73, 9.1], [8.08, 0.17, 3.8], [2.33, 2.97, 5.58], [8.89, 8.59, 2.28], [3.25, 0.03, 3.88]], "Ni": [[9.97, 0.14, 2.21], [5.42, 7.84, 7.5], [3.73, 1.09, 10.37], [9.08, 4.31, 7.74], [7.73, 8.12, 7.07], [2.48, 9.65, 10.16], [3.07, 7.56, 8.51], [6.56, 4.22, 10.95], [5.32, 2.31, 0.96], [10.26, 6.22, 2.06], [8.87, 0.55, 10.91], [1.77, 5.97, 2.35], [5.43, 6.39, 0.58], [0.83, 4.7, 0.62], [4.79, 8.0, 4.34], [4.59, 1.0, 5.75], [1.01, 10.29, 2.98], [3.45, 1.86, 2.13], [10.83, 10.92, 7.16], [4.69, 8.29, 10.28], [6.83, 1.68, 5.31], [8.86, 5.97, 5.82], [9.58, 2.34, 3.15], [5.68, 0.78, 3.08], [10.78, 7.0, 4.34], [8.19, 8.23, 4.68], [6.55, 10.07, 10.03], [6.43, 0.56, 7.44], [9.43, 6.6, 8.32], [1.69, 9.41, 7.8], [8.74, 9.13, 10.88], [1.58, 7.52, 6.23], [9.63, 3.44, 5.36], [0.23, 2.51, 7.11], [1.22, 1.9, 2.86], [6.87, 3.74, 8.58], [2.67, 3.88, 3.23], [1.96, 0.52, 0.86], [6.55, 8.57, 0.86], [2.44, 3.14, 8.19], [6.26, 9.43, 3.12], [4.02, 4.97, 5.13], [9.37, 4.35, 0.85], [10.85, 8.9, 9.12], [7.36, 3.94, 6.07], [3.51, 9.29, 6.03], [0.54, 8.07, 1.86], [4.07, 1.4, 8.02], [10.2, 1.29, 9.13], [0.88, 6.73, 8.58], [8.58, 10.42, 6.1], [2.65, 5.31, 7.21], [8.67, 2.83, 10.03], [1.86, 5.59, 4.74], [4.3, 5.86, 2.89], [2.27, 0.57, 6.48], [7.12, 5.9, 7.67], [2.7, 9.34, 1.57], [4.46, 3.29, 9.62], [2.07, 2.77, 10.69], [7.36, 10.78, 1.37], [2.43, 5.05, 9.68], [7.95, 6.38, 0.9], [10.24, 9.65, 4.34], [7.9, 3.96, 3.74], [6.6, 7.11, 2.87]], "Si": [[4.56, 8.02, 1.98], [8.61, 6.13, 3.54], [6.44, 4.93, 2.13], [3.78, 7.0, 6.24], [8.38, 5.09, 9.88], [1.28, 9.79, 5.53]]}}, "density": {"method": "The volume that VASP's r²SCAN gave after the learned potential's quench.", "known_error": "Against 31 measured amorphous metals it was 3% high on average, and its root-mean-square error in a change was 9%.", "g_per_cm3": 11.2}, "resistivity": {"method": "Calculated by the Kubo–Greenwood formula, in r²SCAN without spin, by our plane-wave PAW DFT code, at 500 eV on a shifted 3×3×3 mesh. The formula's delta function is broadened to a half-width of 0.1 eV at 1/e of its height. The conductivity is averaged over the axes. The structure is VASP's relaxed one, with no thermal motion, so the temperature enters only by the Fermi function. Spin–orbit coupling, localisation beyond the cell, and a real sample's impurities, voids and surfaces are left out.", "known_error": "It narrowly missed our bar on 93 measured amorphous metals with under 40% of Mn, Fe and Co. It was about 10% low on average, and the root-mean-square error of the logarithm was 26% (32% among films), against 53% for one constant. By a split made afterwards, the 71 that are based on transition metals give 21% against 28%, with 83% of clearly different pairs in the right order, where our bar is 85%. All ten that measure over 300 µΩ cm came out at 0.4 to 0.7 of that. Only one of the 93 held nitrogen, and none was a boride or phosphide of an early transition metal.", "at_300_k_microohm_cm": 180.0, "at_other_broadenings_microohm_cm": {"0.05 eV": 201.0, "0.2 eV": 164.0, "0.4 eV": 163.0}, "notes_on_the_results": {"cautions": ["Among the checked alloys that were calculated at 100 to 200 µΩ cm, one constant did as well as this method (22%), so a small difference from another such alloy may not be real."]}}, "density_of_states": {"method": "Our sums over the same levels, in r²SCAN without spin, by our plane-wave PAW DFT code, each broadened by exp(−x²/s²) with s = 0.15 eV, and counting both spins.", "known_error": "It wasn't checked against measurements. A measured Sommerfeld coefficient is larger than the bare one, by the electrons' coupling to vibrations and spins.", "at_the_fermi_level_per_ev_and_atom": 0.61}, "run_times": ["r²SCAN ground state and Kubo–Greenwood sums in our DFT code (100 atoms): 371 s on 16 vCPUs (AMD EPYC)."]}